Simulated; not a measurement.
{"material": "amorphous SiO₂/largely crystalline HfO₂ with an oxide layer of 75% Ta and 25% Y", "family": "dipole layers between amorphous silica and largely crystalline hafnia", "design": {"dopant": "Ta", "codopant": "Y", "share": 25}, "added_cations_1e14_per_cm2": {"Ta": 5.44, "Y": 1.81}, "method": "Learned potentials made this structure. NEP89 quenched the two films, and PET-MAD relaxed them, and then, with every mass set to 25 u, melted the middle of the stack at 5000 K, held it at 3200 K for 4.5 ps, cooled it to 1400 K in 9 ps and then to 100 K, and relaxed it. r²SCAN at 500 eV (PAW, Γ point, dipole correction) then relaxed it for up to 12 steps, towards 0.12 eV/Å. Atoms tagged 0 stayed where the potentials put them, and those tagged 2 moved as one body. The undoped stacks' and crystalline oxides' values were calculated beforehand in the DFT code, with the same PAW files. A threshold shift is the vacuum step of a blank, which is the same stack with a layer of HfO₂, less this stack's.", "check_against_measurements": "This method missed its check: for six elements, differences between mean shifts were 0.32 V off, where 0.25 was allowed and predicting no change gives 0.44. That supports a large change's direction, and not its size. The other quantities are unchecked. Measured with Y alone, in other stacks: −0.14 V for 0.1 nm of its oxide, and −0.22 V for 0.7 nm (Zheng et al., IEEE Transactions on Electron Devices, 2022).", "limits": "There is no silicon channel, gate metal or fixed charge, and the layer was put at the interface by hand. The potentials have no explicit long-range electrostatics. PET-MAD's energies favour large dipoles more than r²SCAN's do, so it probably exaggerates differences between layers. The slab's free faces can set its gap. The melt's height is fixed by an assumed volume for each oxide, which the added thickness mostly repeats.", "note": "This is one small glass. Its step scatters from glass to glass by 0.6 to 1.2 V, depending on the layer, so only the mean of many is a prediction. A state's shares are as the DFT code divides it among the atoms, and another division would give other shares.", "zero_of_the_shifts": "The blank only adds HfO₂ to HfO₂, which should shift nothing, yet its vacuum step lies 0.26 ± 0.05 V from that of the stack with no layer, for an unknown cause. So the zero of these shifts is unsure by about that much, and those from the blank were mostly more negative than the measured ones. This layer's mean shift is negative from the blank and positive from the stack with no layer, so the calculation doesn't show which way it moves a threshold.", "threshold_shift_of_all_cells_V": {"mean": -0.207, "standard_error": 0.069, "cells": 126, "mean_from_the_stack_with_no_layer": 0.056}, "r2SCAN": {"vacuum_step_hafnia_less_silica_eV": -1.843, "slab_gap_eV": 3.961, "highest_filled_state_shares": {"O": 0.95, "Si": 0.0, "Hf": 0.05, "Ta": 0.0, "Y": 0.0}, "lowest_empty_state_shares": {"O": 0.37, "Si": 0.0, "Hf": 0.18, "Ta": 0.43, "Y": 0.01}, "threshold_shift_V": -0.085, "largest_force_left_eV_per_angstrom": 0.094, "dopants": {"Ta": {"effective_coordination_number": 4.76, "oxygen_bond_angstrom": 1.928, "share_of_its_oxygens_on_Si": 0.12, "share_of_its_oxygens_on_Hf": 0.64}, "Y": {"effective_coordination_number": 5.89, "oxygen_bond_angstrom": 2.285, "share_of_its_oxygens_on_Si": 0.18, "share_of_its_oxygens_on_Hf": 0.64}}, "Si_O_Si_bridges": 43, "oxygens_on_one_Si": 10, "O_O_bonds": 0}, "structure_from_the_learned_potentials": {"cell_angstrom": [10.5, 10.5, 30.0], "elements": "O O O O Si O O Si Si Si O O Si O O O O Si Si O O O O O Si Si O Si O O O O O Si Si Si O Si Si Si Si O O O O O O Si O O O O O O O O O O Si Si Si O O Si O O Si O O O Si O O O O O Hf O O Hf O O O O Hf O O O O O O O Hf O Hf O Hf O O Hf O O Hf Hf Hf Hf O Hf Hf O O Hf O O Hf O O O O O O Hf Hf O Hf O O O O O Hf Hf Hf O O Hf O Hf O O Hf O O O O Ta O Ta O Y O O Y O Ta Ta O O O O O O O Ta O Ta O O O O", "tags": "10110100000110001001000101100101011111111000110110010101111011101001000121111222212212211111221112221112111221121212212121112112121222221221122211111111111111111111111111", "positions_angstrom": [[2.973, 7.104, 9.973], [8.428, 9.501, 7.575], [1.35, 2.703, 9.619], [0.436, 5.729, 13.387], [6.46, 1.243, 6.099], [5.368, 7.589, 11.024], [7.334, 5.438, 5.816], [0.918, 10.482, 6.613], [5.293, 10.36, 8.344], [8.407, 6.592, 6.274], [3.147, 2.494, 6.182], [9.429, 4.362, 11.702], [6.976, 7.644, 11.191], [2.041, 4.934, 6.152], [6.105, 4.55, 8.066], [6.341, 0.931, 7.691], [4.772, 10.433, 9.94], [0.314, 2.493, 8.426], [7.405, 8.448, 8.271], [2.075, 10.019, 10.058], [0.814, 1.424, 7.336], [8.409, 8.034, 5.444], [5.873, 8.886, 7.882], [4.703, 5.172, 10.298], [0.693, 5.272, 7.02], [3.373, 0.12, 10.824], [5.778, 1.325, 12.25], [3.574, 0.929, 6.227], [9.287, 2.164, 8.819], [5.403, 2.729, 9.867], [3.861, 0.274, 7.703], [6.378, 10.191, 14.591], [2.281, 0.068, 5.715], [0.703, 9.444, 9.42], [2.573, 9.908, 13.631], [0.437, 4.827, 12.103], [3.598, 6.302, 12.446], [1.416, 6.675, 9.751], [9.246, 1.211, 10.177], [7.964, 4.763, 12.243], [6.035, 1.25, 13.862], [7.872, 6.982, 7.766], [10.147, 10.115, 5.664], [5.003, 0.852, 5.429], [7.558, 6.185, 11.544], [0.473, 7.965, 9.997], [0.218, 3.897, 7.685], [6.436, 2.257, 11.069], [1.654, 0.628, 14.124], [9.927, 5.966, 6.249], [1.153, 6.205, 8.248], [7.398, 8.578, 12.471], [7.592, 0.254, 5.438], [7.029, 8.311, 16.37], [3.555, 4.084, 8.193], [7.698, 1.307, 10.609], [3.539, 9.934, 12.305], [6.943, 3.644, 11.695], [1.347, 2.289, 11.186], [6.264, 4.364, 6.434], [4.137, 6.532, 10.946], [9.844, 10.258, 9.761], [1.04, 5.532, 10.782], [4.898, 4.13, 9.106], [10.356, 1.594, 11.338], [6.743, 2.852, 5.984], [3.355, 4.049, 6.567], [1.351, 3.478, 12.271], [0.94, 9.397, 7.817], [4.732, 4.597, 5.879], [8.635, 9.6, 5.966], [7.55, 8.387, 9.878], [4.538, 9.594, 22.756], [4.364, 8.179, 16.986], [8.555, 6.118, 18.771], [3.286, 4.377, 20.889], [1.442, 1.768, 18.85], [7.307, 0.848, 24.515], [2.009, 9.592, 22.549], [0.767, 2.594, 24.138], [7.307, 7.85, 24.527], [2.797, 1.016, 20.684], [7.307, 4.343, 24.522], [4.864, 4.348, 24.564], [4.565, 7.721, 19.009], [4.864, 7.842, 24.567], [4.543, 2.596, 22.751], [8.554, 7.825, 20.916], [0.644, 10.435, 19.427], [8.519, 4.566, 20.786], [3.347, 2.506, 18.536], [9.864, 2.818, 15.164], [6.012, 2.595, 24.144], [9.786, 9.594, 22.758], [1.081, 2.033, 15.553], [5.959, 6.197, 18.796], [4.318, 2.607, 20.292], [4.865, 0.847, 24.567], [7.258, 6.103, 22.566], [6.011, 9.594, 24.147], [9.124, 8.52, 17.902], [3.306, 7.813, 20.873], [6.54, 9.912, 20.627], [0.762, 6.095, 24.14], [8.049, 3.511, 15.357], [9.646, 9.075, 19.672], [4.412, 4.511, 17.16], [3.424, 7.844, 23.035], [6.007, 6.095, 24.147], [6.251, 3.044, 16.439], [5.913, 7.882, 20.676], [8.671, 7.846, 23.049], [8.322, 3.634, 17.872], [7.257, 9.596, 22.562], [2.009, 6.11, 20.402], [4.541, 6.096, 22.747], [10.119, 4.348, 24.569], [2.503, 6.265, 15.334], [2.06, 7.848, 24.513], [7.621, 0.639, 17.12], [9.787, 6.098, 22.754], [7.311, 6.36, 20.418], [2.144, 9.545, 20.464], [3.601, 9.417, 14.847], [3.427, 4.346, 23.032], [1.858, 0.763, 17.011], [5.871, 3.559, 19.409], [2.014, 2.597, 22.549], [3.047, 6.355, 18.732], [2.06, 4.341, 24.506], [3.592, 7.276, 14.131], [3.429, 0.845, 23.033], [8.675, 4.347, 23.047], [10.12, 0.846, 24.567], [9.79, 2.598, 22.755], [0.766, 9.592, 24.139], [0.767, 3.102, 17.487], [8.677, 0.846, 23.044], [2.06, 0.842, 24.503], [10.232, 6.143, 16.573], [4.287, 2.478, 16.38], [2.011, 6.101, 22.554], [10.118, 7.843, 24.571], [7.262, 2.6, 22.56], [7.357, 2.069, 14.221], [6.19, 4.48, 17.786], [6.053, 9.373, 18.715], [9.54, 4.105, 19.221], [5.441, 0.987, 20.728], [0.453, 7.28, 14.75], [8.762, 7.622, 14.861], [10.386, 2.593, 19.878], [2.075, 5.036, 17.111], [0.787, 7.956, 20.32], [7.069, 8.358, 14.327], [6.3, 10.032, 16.94], [8.4, 0.006, 20.378], [4.605, 0.506, 16.912], [1.87, 8.427, 13.482], [2.585, 3.283, 15.617], [7.337, 5.494, 16.459], [5.637, 7.243, 14.241], [4.699, 1.784, 14.567], [8.596, 6.921, 16.968], [2.804, 1.577, 11.299], [2.972, 9.498, 16.803], [1.475, 8.582, 16.442], [7.913, 4.803, 13.856], [0.674, 5.187, 19.227], [3.198, 9.392, 18.787]]}, "structure_after_r2SCAN": {"cell_angstrom": [10.5, 10.5, 30.0], "elements": "O O O O Si O O Si Si Si O O Si O O O O Si Si O O O O O Si Si O Si O O O O O Si Si Si O Si Si Si Si O O O O O O Si O O O O O O O O O O Si Si Si O O Si O O Si O O O Si O O O O O Hf O O Hf O O O O Hf O O O O O O O Hf O Hf O Hf O O Hf O O Hf Hf Hf Hf O Hf Hf O O Hf O O Hf O O O O O O Hf Hf O Hf O O O O O Hf Hf Hf O O Hf O Hf O O Hf O O O O Ta O Ta O Y O O Y O Ta Ta O O O O O O O Ta O Ta O O O O", "tags": "10110100000110001001000101100101011111111000110110010101111011101001000121111222212212211111221112221112111221121212212121112112121222221221122211111111111111111111111111", "positions_angstrom": [[3.006, 7.132, 9.905], [8.428, 9.501, 7.575], [1.33, 2.72, 9.633], [0.418, 5.793, 13.366], [6.46, 1.243, 6.099], [5.382, 7.622, 10.953], [7.334, 5.438, 5.816], [0.918, 10.482, 6.613], [5.293, 10.36, 8.344], [8.407, 6.592, 6.274], [3.147, 2.494, 6.182], [9.449, 4.427, 11.658], [6.98, 7.707, 11.158], [2.041, 4.934, 6.152], [6.105, 4.55, 8.066], [6.341, 0.931, 7.691], [4.788, 10.465, 9.934], [0.314, 2.493, 8.426], [7.405, 8.448, 8.271], [2.085, 10.059, 10.037], [0.814, 1.424, 7.336], [8.409, 8.034, 5.444], [5.873, 8.886, 7.882], [4.701, 5.174, 10.304], [0.693, 5.272, 7.02], [3.382, 0.17, 10.788], [5.758, 1.415, 12.207], [3.574, 0.929, 6.227], [9.287, 2.164, 8.819], [5.395, 2.728, 9.838], [3.861, 0.274, 7.703], [6.294, 10.37, 14.522], [2.281, 0.068, 5.715], [0.715, 9.458, 9.418], [2.539, 10.056, 13.55], [0.452, 4.87, 12.091], [3.592, 6.408, 12.406], [1.446, 6.69, 9.736], [9.25, 1.216, 10.176], [7.974, 4.833, 12.163], [5.993, 1.42, 13.812], [7.872, 6.982, 7.766], [10.147, 10.115, 5.664], [5.003, 0.852, 5.429], [7.59, 6.256, 11.469], [0.51, 7.98, 10.015], [0.218, 3.897, 7.685], [6.456, 2.299, 11.021], [1.635, 0.8, 14.014], [9.927, 5.966, 6.249], [1.153, 6.205, 8.248], [7.356, 8.666, 12.429], [7.592, 0.254, 5.438], [6.968, 8.538, 16.316], [3.555, 4.084, 8.193], [7.702, 1.313, 10.607], [3.558, 9.982, 12.264], [6.978, 3.702, 11.597], [1.334, 2.312, 11.199], [6.264, 4.364, 6.434], [4.152, 6.566, 10.9], [9.86, 10.266, 9.774], [1.121, 5.549, 10.791], [4.898, 4.13, 9.106], [10.347, 1.612, 11.349], [6.743, 2.852, 5.984], [3.355, 4.049, 6.567], [1.326, 3.495, 12.301], [0.94, 9.397, 7.817], [4.732, 4.597, 5.879], [8.635, 9.6, 5.966], [7.587, 8.446, 9.866], [4.371, 9.929, 22.648], [4.289, 8.452, 16.914], [8.41, 6.371, 18.681], [3.162, 4.71, 20.791], [1.336, 2.059, 18.714], [7.14, 1.183, 24.408], [1.842, 9.928, 22.442], [0.6, 2.93, 24.03], [7.14, 8.185, 24.42], [2.68, 1.327, 20.566], [7.14, 4.678, 24.414], [4.697, 4.684, 24.456], [4.443, 8.003, 18.927], [4.697, 8.178, 24.459], [4.376, 2.932, 22.643], [8.411, 8.14, 20.798], [0.521, 10.739, 19.312], [8.381, 4.864, 20.714], [3.229, 2.844, 18.428], [9.798, 2.986, 15.071], [5.845, 2.93, 24.037], [9.619, 9.929, 22.651], [1.048, 2.263, 15.404], [5.826, 6.482, 18.698], [4.205, 2.937, 20.188], [4.698, 1.182, 24.459], [7.091, 6.438, 22.459], [5.844, 9.929, 24.04], [9.079, 8.769, 17.808], [3.162, 8.132, 20.777], [6.416, 10.232, 20.506], [0.595, 6.43, 24.033], [7.997, 3.686, 15.304], [9.527, 9.386, 19.571], [4.362, 4.784, 17.032], [3.257, 8.18, 22.928], [5.84, 6.431, 24.04], [6.187, 3.288, 16.375], [5.775, 8.184, 20.586], [8.504, 8.182, 22.941], [8.243, 3.885, 17.785], [7.09, 9.931, 22.455], [1.869, 6.429, 20.296], [4.374, 6.432, 22.64], [9.952, 4.684, 24.461], [2.456, 6.47, 15.271], [1.893, 8.183, 24.406], [7.502, 0.884, 17.028], [9.62, 6.434, 22.647], [7.169, 6.671, 20.319], [2.018, 9.86, 20.35], [3.559, 9.61, 14.776], [3.26, 4.681, 22.925], [1.778, 1.009, 16.894], [5.763, 3.864, 19.323], [1.847, 2.932, 22.442], [2.926, 6.636, 18.64], [1.894, 4.677, 24.399], [3.545, 7.442, 14.049], [3.262, 1.18, 22.925], [8.508, 4.682, 22.94], [9.953, 1.182, 24.459], [9.623, 2.934, 22.647], [0.599, 9.928, 24.032], [0.708, 3.352, 17.333], [8.51, 1.181, 22.937], [1.893, 1.178, 24.396], [10.183, 6.374, 16.514], [4.239, 2.734, 16.278], [1.844, 6.436, 22.446], [9.951, 8.178, 24.464], [7.096, 2.936, 22.453], [7.315, 2.228, 14.184], [6.125, 4.77, 17.688], [5.944, 9.647, 18.623], [9.408, 4.385, 19.165], [5.324, 1.307, 20.609], [0.395, 7.419, 14.645], [8.705, 7.811, 14.808], [10.296, 2.882, 19.77], [2.03, 5.246, 17.042], [0.652, 8.269, 20.22], [6.998, 8.54, 14.275], [6.194, 10.266, 16.838], [8.271, 0.319, 20.269], [4.512, 0.762, 16.823], [1.822, 8.579, 13.41], [2.547, 3.509, 15.496], [7.28, 5.746, 16.364], [5.58, 7.414, 14.216], [4.665, 2.001, 14.49], [8.548, 7.173, 16.874], [2.802, 1.615, 11.293], [2.866, 9.75, 16.694], [1.386, 8.821, 16.297], [7.871, 4.928, 13.771], [0.546, 5.452, 19.165], [3.066, 9.667, 18.677]]}, "run_times": ["melt and quench of 2 cells with the learned potential PET-MAD, 64 runs (170 atoms): 2,291 to 6,774 s each on 4 vCPUs (AMD EPYC, Intel Xeon).", "r²SCAN relaxation, 128 runs (170 atoms): 118 to 1,296 s each on 16 vCPUs (AMD EPYC, Intel Xeon).", "HSE06 single point, 4 runs (170 atoms): 442 to 1,157 s each on 16 vCPUs (AMD EPYC)."]}